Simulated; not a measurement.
{"series": "The ions of VCl₄₋ₙ(NMe2)ₙ, in the gas", "what_changes": "the number of Cl ligands that NMe2 replaces, n", "about": "These values are gathered from the members' own records, and the series may have further members that aren't given here. A pair of members is compared in the methods that have both. The methods disagree on it if two put it in opposite orders, each by more than any stated margin, and it's otherwise too close to tell if one is within that margin. Signs are counted likewise. A percentage is null where the mean size is within the margin. Agreement between methods doesn't show that they're right.", "quantities": [{"quantity": "the vertical ionisation energy, in eV", "methods_and_checks": ["Single points in PySCF, in a triple-zeta basis with diffuse functions (quadruple zeta for CCSD(T)), on ωB97X-D3(BJ) structures, with a shared spin–orbit shift and, unless the value is vertical, zero-point energy. A member may never have been made. The check that follows covers only the members that are marked as within it. On 24 measured vertical ionisation energies of transition metals' compounds (d⁰ and d¹⁰ halides and oxides, metallocenes and two carbonyls), ωB97M-V is off by a mean of 0.22 eV (2.3%), which passes the limit of 5% that was set beforehand, as do its trends."], "members": [{"member": "VCl4", "note": "ωB97M-V is 0.75 eV from CCSD(T) for this value, so the main value is unsure. CCSD(T) is unsure, since its triples move it by 1.27 eV for this value.", "ωB97M-V": 9.72, "PBE0-D3(BJ)": 9.44, "r²SCAN-D4": 8.86, "B2GP-PLYP-D3(BJ)": 8.36, "CCSD(T)": 8.97}, {"member": "VCl3(NMe2)", "note": "ωB97M-V is 0.36 eV from CCSD(T) for this value, so the main value is unsure. CCSD(T) is unsure, since its triples move it by 0.64 eV for this value. Its own record has more doubts.", "ωB97M-V": 8.83, "PBE0-D3(BJ)": 8.58, "r²SCAN-D4": 8.04, "B2GP-PLYP-D3(BJ)": 8.17, "CCSD(T)": 8.46}, {"member": "V(NMe2)4", "ωB97M-V": 6.9, "PBE0-D3(BJ)": 6.67, "r²SCAN-D4": 6.25, "B2GP-PLYP-D3(BJ)": 5.83}], "agreement": {"margin": 0.05, "all methods": {"on_each_member's_sign": {"agree": 3, "disagree": 0}, "on_each_pair's_order": {"agree": 3, "disagree": 0}}, "PBE0-D3(BJ) against ωB97M-V": {"on_each_member's_sign": {"agree": 3, "disagree": 0}, "on_each_pair's_order": {"agree": 3, "disagree": 0}, "mean_difference": -0.253, "mean_absolute_difference_as_percent_of_the_mean_size": 3.0, "mean_absolute_difference_in_changes_between_members_as_percent_of_their_mean_size": 1.8}, "r²SCAN-D4 against ωB97M-V": {"on_each_member's_sign": {"agree": 3, "disagree": 0}, "on_each_pair's_order": {"agree": 3, "disagree": 0}, "mean_difference": -0.767, "mean_absolute_difference_as_percent_of_the_mean_size": 9.0, "mean_absolute_difference_in_changes_between_members_as_percent_of_their_mean_size": 7.4}, "B2GP-PLYP-D3(BJ) against ωB97M-V": {"on_each_member's_sign": {"agree": 3, "disagree": 0}, "on_each_pair's_order": {"agree": 3, "disagree": 0}, "mean_difference": -1.03, "mean_absolute_difference_as_percent_of_the_mean_size": 12.1, "mean_absolute_difference_in_changes_between_members_as_percent_of_their_mean_size": 24.8}, "CCSD(T) against ωB97M-V": {"on_each_member's_sign": {"agree": 2, "disagree": 0}, "on_each_pair's_order": {"agree": 1, "disagree": 0}, "mean_difference": -0.56, "mean_absolute_difference_as_percent_of_the_mean_size": 6.0, "mean_absolute_difference_in_changes_between_members_as_percent_of_their_mean_size": 42.7}}}, {"quantity": "the adiabatic ionisation energy, in eV", "methods_and_checks": ["Single points in PySCF, in a triple-zeta basis with diffuse functions (quadruple zeta for CCSD(T)), on ωB97X-D3(BJ) structures, with a shared spin–orbit shift and, unless the value is vertical, zero-point energy. A member may never have been made. Each ion has the lowest form that any start reached. Other isomers weren't searched for, and may lie lower. The check that follows covers only the members that are marked as within it. On 23 measured adiabatic ionisation energies of transition metals' compounds (small oxides, carbonyls, Cp compounds and three monofluorides), ωB97M-V is off by a mean of 0.22 eV (2.9%), which passes the limit of 5% that was set beforehand, as do its trends."], "members": [{"member": "VCl4", "note": "ωB97M-V is 0.60 eV from CCSD(T) for this value, so the main value is unsure. CCSD(T) is unsure, since its triples move it by 1.00 eV for this value.", "ωB97M-V": 9.51, "PBE0-D3(BJ)": 9.27, "r²SCAN-D4": 8.8, "B2GP-PLYP-D3(BJ)": 8.42, "CCSD(T)": 8.9}, {"member": "VCl3(NMe2)", "note": "In ωB97M-V the form found of VCl3(NMe2)⁺ lies 0.29 eV above VCl3 and NMe2⁺ (rearranged), so it's at best metastable, and a loose complex of those would be lower. ωB97M-V is 0.64 eV from CCSD(T) for this value, so the main value is unsure. CCSD(T) is unsure, since its triples move it by 1.00 eV for this value. Its own record has more doubts.", "ωB97M-V": 8.59, "PBE0-D3(BJ)": 8.38, "r²SCAN-D4": 7.94, "B2GP-PLYP-D3(BJ)": 6.67, "CCSD(T)": 7.95}, {"member": "V(NMe2)4", "ωB97M-V": 6.12, "PBE0-D3(BJ)": 5.92, "r²SCAN-D4": 5.51, "B2GP-PLYP-D3(BJ)": 5.06}], "agreement": {"margin": 0.05, "all methods": {"on_each_member's_sign": {"agree": 3, "disagree": 0}, "on_each_pair's_order": {"agree": 3, "disagree": 0}}, "PBE0-D3(BJ) against ωB97M-V": {"on_each_member's_sign": {"agree": 3, "disagree": 0}, "on_each_pair's_order": {"agree": 3, "disagree": 0}, "mean_difference": -0.217, "mean_absolute_difference_as_percent_of_the_mean_size": 2.7, "mean_absolute_difference_in_changes_between_members_as_percent_of_their_mean_size": 1.2}, "r²SCAN-D4 against ωB97M-V": {"on_each_member's_sign": {"agree": 3, "disagree": 0}, "on_each_pair's_order": {"agree": 3, "disagree": 0}, "mean_difference": -0.657, "mean_absolute_difference_as_percent_of_the_mean_size": 8.1, "mean_absolute_difference_in_changes_between_members_as_percent_of_their_mean_size": 2.9}, "B2GP-PLYP-D3(BJ) against ωB97M-V": {"on_each_member's_sign": {"agree": 3, "disagree": 0}, "on_each_pair's_order": {"agree": 3, "disagree": 0}, "mean_difference": -1.36, "mean_absolute_difference_as_percent_of_the_mean_size": 16.8, "mean_absolute_difference_in_changes_between_members_as_percent_of_their_mean_size": 25.4}, "CCSD(T) against ωB97M-V": {"on_each_member's_sign": {"agree": 2, "disagree": 0}, "on_each_pair's_order": {"agree": 1, "disagree": 0}, "mean_difference": -0.625, "mean_absolute_difference_as_percent_of_the_mean_size": 6.9, "mean_absolute_difference_in_changes_between_members_as_percent_of_their_mean_size": 3.3}}}, {"quantity": "the adiabatic electron affinity, in eV", "methods_and_checks": ["Single points in PySCF, in a triple-zeta basis with diffuse functions (quadruple zeta for CCSD(T)), on ωB97X-D3(BJ) structures, with a shared spin–orbit shift and, unless the value is vertical, zero-point energy. A member may never have been made. Each ion has the lowest form that any start reached. Other isomers weren't searched for, and may lie lower. The check that follows covers only the members that are marked as within it. On 36 measured adiabatic electron affinities of transition metals' compounds (mostly oxides and carbonyls, with only two halides), ωB97M-V is off by a mean of 0.20 eV (9.8%), which passes the limit of 12% that was set beforehand, as do its trends."], "members": [{"member": "VCl4", "note": "ωB97M-V is 0.41 eV from CCSD(T) for this value, so the main value is unsure. CCSD(T) is unsure, since its triples move it by 0.87 eV for this value.", "ωB97M-V": 4.28, "PBE0-D3(BJ)": 3.98, "r²SCAN-D4": 3.58, "B2GP-PLYP-D3(BJ)": 3.73, "CCSD(T)": 3.87}, {"member": "VCl3(NMe2)", "note": "CCSD(T) is unsure, since its triples move it by 0.62 eV for this value. In the reference determinant of CCSD(T), VCl3(NMe2) is a mixture of spins (⟨S²⟩ is 1.02, against 0.75 for a pure doublet), which makes CCSD(T) and B2GP-PLYP-D3(BJ) less sure.", "ωB97M-V": 3.11, "PBE0-D3(BJ)": 2.83, "r²SCAN-D4": 2.47, "B2GP-PLYP-D3(BJ)": 3.41, "CCSD(T)": 2.77}, {"member": "V(NMe2)4", "ωB97M-V": 0.72, "PBE0-D3(BJ)": 0.49, "r²SCAN-D4": 0.25, "B2GP-PLYP-D3(BJ)": 0.17}], "agreement": {"margin": 0.05, "all methods": {"on_each_member's_sign": {"agree": 3, "disagree": 0}, "on_each_pair's_order": {"agree": 3, "disagree": 0}}, "PBE0-D3(BJ) against ωB97M-V": {"on_each_member's_sign": {"agree": 3, "disagree": 0}, "on_each_pair's_order": {"agree": 3, "disagree": 0}, "mean_difference": -0.27, "mean_absolute_difference_as_percent_of_the_mean_size": 10.0, "mean_absolute_difference_in_changes_between_members_as_percent_of_their_mean_size": 2.0}, "r²SCAN-D4 against ωB97M-V": {"on_each_member's_sign": {"agree": 3, "disagree": 0}, "on_each_pair's_order": {"agree": 3, "disagree": 0}, "mean_difference": -0.603, "mean_absolute_difference_as_percent_of_the_mean_size": 22.3, "mean_absolute_difference_in_changes_between_members_as_percent_of_their_mean_size": 6.5}, "B2GP-PLYP-D3(BJ) against ωB97M-V": {"on_each_member's_sign": {"agree": 3, "disagree": 0}, "on_each_pair's_order": {"agree": 3, "disagree": 0}, "mean_difference": -0.267, "mean_absolute_difference_as_percent_of_the_mean_size": 17.3, "mean_absolute_difference_in_changes_between_members_as_percent_of_their_mean_size": 23.9}, "CCSD(T) against ωB97M-V": {"on_each_member's_sign": {"agree": 2, "disagree": 0}, "on_each_pair's_order": {"agree": 1, "disagree": 0}, "mean_difference": -0.375, "mean_absolute_difference_as_percent_of_the_mean_size": 10.1, "mean_absolute_difference_in_changes_between_members_as_percent_of_their_mean_size": 6.0}}}, {"quantity": "the peak of the total cross section for ionisation by electrons, in Å²", "methods_and_checks": ["The binary-encounter-Bethe (BEB) model, on PySCF's Hartree–Fock orbitals with its threshold moved to DFT's ionisation energy, or on G₀W₀'s levels from ωB97X-D3(BJ). Both have core potentials beyond Ne. On 1 measured peak cross section of a transition metal's compound, BEB on Hartree–Fock's levels is off by 0.30 Å² (2.0%), but that is too few to judge."], "members": [{"member": "VCl4", "BEB on Hartree–Fock's levels": 14.3, "BEB on G₀W₀'s levels": 16.6}, {"member": "VCl3(NMe2)", "note": "In the reference determinant of CCSD(T), VCl3(NMe2) is a mixture of spins (⟨S²⟩ is 1.02, against 0.75 for a pure doublet), which makes CCSD(T) and B2GP-PLYP-D3(BJ) less sure.", "BEB on Hartree–Fock's levels": 19.0, "BEB on G₀W₀'s levels": 22.0}, {"member": "V(NMe2)4", "BEB on Hartree–Fock's levels": 34.5, "BEB on G₀W₀'s levels": 40.6}], "agreement": {"BEB on G₀W₀'s levels against BEB on Hartree–Fock's levels": {"on_each_member's_sign": {"agree": 3, "disagree": 0}, "on_each_pair's_order": {"agree": 3, "disagree": 0}, "mean_difference": 3.8, "mean_absolute_difference_as_percent_of_the_mean_size": 16.8, "mean_absolute_difference_in_changes_between_members_as_percent_of_their_mean_size": 18.8}}}, {"quantity": "the mean static electronic polarisability, in Å³", "methods_and_checks": ["ωB97M-V without its VV10 term, in PySCF, with all electrons in x2c-TZVPPall and diffuse functions. The polarisability is the electronic part alone, from the dipole in small static fields. The check that follows covers only the members that are marked as within it. On 16 measured polarisabilities (of hydrides, halides, three metallocenes and OsO4), ωB97M-V is off by a mean of 0.31 Å³ (3.6%), which passes the limit of 6% that was set beforehand, as do its trends."], "members": [{"member": "VCl4", "ωB97M-V": 14.3}, {"member": "VCl3(NMe2)", "note": "In the reference determinant of CCSD(T), VCl3(NMe2) is a mixture of spins (⟨S²⟩ is 1.02, against 0.75 for a pure doublet), which makes CCSD(T) and B2GP-PLYP-D3(BJ) less sure.", "ωB97M-V": 17.8}, {"member": "V(NMe2)4", "ωB97M-V": 27.5}]}]}